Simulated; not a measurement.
{"formula": "LiBaMnH6", "space_group": "P-6m2", "property": "band gap", "method": {"name": "HSE06, without phonons or spin–orbit coupling", "program": "dft", "known_error": "In our tests HSE06 closed several narrow gaps, of up to 0.3 eV, and an optical one of 0.75 eV. A zero can also be false where the real crystal has a lower symmetry."}, "notes": ["The run keeps the crystal's symmetry, so it could miss a gap that needs orbitals or charges to order.", "The remaining notes are on the crystal's structure and ground state.", "r²SCAN can give a metal moments that are too large, or that the real one lacks, and can choose the wrong order."], "structure": {"cell": {"a": 4.84, "c": 4.959}, "sites": [["Li", "1a", 0, 0, 0], ["Ba", "1d", "1/3", "2/3", 0.5], ["Mn", "1e", "2/3", "1/3", 0], ["H", "6n", 0.8173, 0.1827, 0.2185]], "relaxed_in": "r²SCAN", "starting_structure": "a calculated one from the Alexandria database"}, "values": {"band_gap_eV": 0.0}, "ground_state": {"method": "r²SCAN", "program": "dft", "energy_above_hull_meV_per_atom": 59, "band_gap_eV": 0.0, "magnetic_order": "ferromagnetic"}, "notes_on_the_results": {"notes": ["It isn't counted as a half-metal in HSE06: the minority spin has a gap of 3.49 eV, but the Fermi level lies at or beyond its upper edge."]}, "run_times": {"this_property": ["HSE06 single point with band energies (9 atoms, 6×6×6 k-mesh, bands at 1 k-point, spin-polarised): 34 s on 16 vCPUs (AMD EPYC).", "PBEsol+U single point, 2 runs (9 atoms, 3×3×3 k-mesh, spin-polarised): 5 to 6 s each on 4 vCPUs (Intel Xeon).", "PBEsol+U search for the lowest filling of the orbitals (9 atoms, 3×3×3 k-mesh, spin-polarised, light settings): 7 s on 4 vCPUs (Intel Xeon).", "HSE06 single point (9 atoms, 6×6×6 k-mesh, spin-polarised): 18 s on 16 vCPUs (Intel Xeon).", "Together these used 15 vCPU-minutes."]}}